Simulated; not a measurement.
{"formula": "CdZnSeS", "space_group": "P3m1", "property": "quasiparticle band gap", "method": {"name": "G₀W₀ from r²SCAN, without phonons or spin–orbit coupling, but for the values that name the coupling", "program": "dft", "known_error": "In our tests on 44 semiconductors without heavy atoms, none an oxide, G₀W₀ from r²SCAN missed the measured band gap by 0.15 eV on average, and was more often too wide."}, "notes": ["For the gap with spin–orbit coupling, each band edge is moved as the coupling moves it in r²SCAN.", "The DFT code gives the quasiparticle levels, and our own scripts extrapolate them in plane waves and k-points and interpolate them onto a denser mesh of k-points."], "structure": {"cell": {"a": 4.074, "c": 6.691}, "sites": [["Cd", "1a", 0, 0, 0], ["Zn", "1b", "1/3", "2/3", 0.4852], ["Se", "1a", 0, 0, 0.6043], ["S", "1b", "1/3", "2/3", 0.1374]], "relaxed_in": "r²SCAN", "starting_structure": "a calculated one from the Open Quantum Materials Database"}, "values": {"band_gap_eV": 2.54, "gap_type": "direct", "valence_top_at": "Γ", "conduction_bottom_at": "Γ", "least_direct_gap_eV": 2.54, "numerical_error_eV": 0.07, "quasiparticle_weight_at_valence_top": 0.78, "quasiparticle_weight_at_conduction_bottom": 0.81, "gap_between_the_same_states_in_r²SCAN_eV": 1.7, "gap_between_the_same_states_with_bare_exchange_eV": 8.1, "band_gap_with_spin_orbit_eV": 2.46, "least_direct_gap_with_spin_orbit_eV": 2.46}, "measured": ["Measured on Cd0.5Zn0.5S0.5Se0.5 (wurtzite, P63mc): band gap 2.45 eV (film, 300 K, optical transmission).", "Measured on Cd0.5Zn0.5S0.5Se0.5 (wurtzite, P63mc): band gap 2.43 eV (film, 300 K, optical transmission)."], "ground_state": {"method": "r²SCAN", "program": "dft", "energy_above_hull_meV_per_atom": 41, "band_gap_eV": 1.7, "magnetic_order": "none"}, "notes_on_the_results": {"notes": ["On 100 k-points, with the screening and the empty bands cut off at 100 eV, G₀W₀'s gap is an unconverged 2.40 eV. Extrapolating the mesh, from 48 and 100 points, changes that by +0.04 eV. Extrapolating the basis, by runs with harder PAW files and cutoffs of up to 400 eV on a coarser mesh, and by a remainder that is fitted to higher cutoffs in small cells, changes it by +0.09 eV. The numerical error is about ±0.07 eV, mostly from the basis."]}, "run_times": {"this_property": ["G₀W₀@r²SCAN quasiparticle energies with their ground state, 5 runs (4 atoms): from 11 s (48 k-points, 245 bands, 100 eV screening cutoff) to 91 s (100 k-points, 245 bands, 100 eV screening cutoff) on 4 vCPUs (Intel Xeon), summing to 2.5 min.", "G₀W₀@r²SCAN quasiparticle energies with their ground state (4 atoms, 2×2×2 k-mesh, 1,778 bands, 400 eV screening cutoff): 15 s on 16 vCPUs (Intel Xeon).", "r²SCAN single point with band energies (4 atoms, 144 k-points, bands at 14 k-points): 5 s on 4 vCPUs (Intel Xeon).", "r²SCAN+SOC single point with band energies (4 atoms, 144 k-points, with a search for the band edges over many further k-points): 5 s on 16 vCPUs (Intel Xeon).", "Together these used 16 vCPU-minutes."]}}